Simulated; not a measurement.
{"formula": "Ni4B3", "space_group": "Pnma", "property": "electric field gradients and quadrupole couplings", "method": {"name": "r²SCAN", "program": "our DFT code", "known_error": "In our tests on 74 crystals, 83 quadrupole couplings of various elements lay typically 10% from the measured ones, and within 25% four times in five, though small ones can be far off."}, "notes": ["The gradients are for atoms at rest. Vzz is the tensor's principal value of largest size. A coupling is the size of eQVzz/h, for the isotope's tabulated quadrupole moment Q (Stone, IAEA, INDC(NDS)-0833, 2021). A site's number counts its element's sites in the structure's order.", "The gradient at Ni1, Ni2, Ni3 and Ni4 is less sure than the known error says. In our repeats of gradients over 0.3 × 10²¹ V/m² that passed our other checks, our DFT code's and VASP's sizes differed by over a quarter at 17 of 48 sites of Ni and 12 of 44 of Ir, against 4% of all others."], "caution": "Some of these results are doubtful; see the notes after them.", "structure": {"cell": {"a": 11.835, "b": 2.981, "c": 6.512}, "sites": [["Ni", "4c", 0.0503, 0.25, 0.251], ["Ni", "4c", 0.1231, 0.25, 0.6694], ["Ni", "4c", 0.2995, 0.25, 0.8817], ["Ni", "4c", 0.3515, 0.25, 0.4927], ["B", "4c", 0.0253, 0.25, 0.9371], ["B", "4c", 0.2426, 0.25, 0.185], ["B", "4c", 0.4604, 0.25, 0.9782]], "relaxed_in": "r²SCAN", "starting_structure": "a measured one from the Crystallography Open Database"}, "values": {"sites": {"Ni1": {"Vzz_1e21_V_per_m2": 1.44, "asymmetry": 0.19, "isotope": "61Ni", "quadrupole_coupling_size_MHz": 5.63, "highest_NQR_line_MHz": 2.83}, "Ni2": {"Vzz_1e21_V_per_m2": -1.41, "asymmetry": 0.95, "isotope": "61Ni", "quadrupole_coupling_size_MHz": 5.53, "highest_NQR_line_MHz": 3.15}, "Ni3": {"Vzz_1e21_V_per_m2": -2.94, "asymmetry": 0.23, "isotope": "61Ni", "quadrupole_coupling_size_MHz": 11.5, "highest_NQR_line_MHz": 5.8}, "Ni4": {"Vzz_1e21_V_per_m2": 1.51, "asymmetry": 0.61, "isotope": "61Ni", "quadrupole_coupling_size_MHz": 5.9, "highest_NQR_line_MHz": 3.13}, "B1": {"Vzz_1e21_V_per_m2": -0.27, "asymmetry": 0.67, "Vzz_axis": "along b", "isotope": "11B", "quadrupole_coupling_size_MHz": 0.269, "highest_NQR_line_MHz": 0.144}, "B2": {"Vzz_1e21_V_per_m2": 0.5, "asymmetry": 0.1, "Vzz_axis": "at 87° to its shortest bond (to Ni)", "isotope": "11B", "quadrupole_coupling_size_MHz": 0.487, "highest_NQR_line_MHz": 0.244}, "B3": {"Vzz_1e21_V_per_m2": 0.45, "asymmetry": 0.11, "Vzz_axis": "at 79° to its shortest bond (to B)", "isotope": "11B", "quadrupole_coupling_size_MHz": 0.444, "highest_NQR_line_MHz": 0.223}}}, "ground_state": {"method": "r²SCAN", "program": "our DFT code", "energy_above_hull_meV_per_atom": 0, "magnetic_order": "none"}, "notes_on_the_results": {"notes": ["By Löwdin's projections, B1's p orbital along the axis of Vzz holds 0.91 electrons, and the two across it 0.95 each on average; B2's p orbital along the axis of Vzz holds 0.92 electrons, and the two across it 0.94 each on average; B3's p orbital along the axis of Vzz holds 0.93 electrons, and the two across it 0.94 each on average. These counts move charge from anions to cations, so they compare only between sites with like neighbours, and to about 0.03 electron. In our tests an imbalance of under 0.2 electron followed the gradient poorly.", "At Ni1, Ni2, Ni3 and Ni4, a coarser mesh of k-points may change the gradient by up to a quarter, or by 0.04 × 10²¹ V/m² where it is small.", "Where the asymmetry is near 1, Vzz's sign and axis say little."]}, "run_times": {"this_property": ["Our DFT code, r²SCAN single point with electric field gradients, 2 runs (28 atoms): 16 s (220 k-points) and 26 s (432 k-points) on 16 vCPUs (AMD EPYC).", "Our DFT code, r²SCAN single point (28 atoms, 360 k-points): 36 s on 16 vCPUs (AMD EPYC).", "Together these used 21 vCPU-minutes."]}}